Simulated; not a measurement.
{"formula": "Na2TiO3", "space_group": "C2/c", "property": "Seebeck coefficient against doping and temperature", "of": {"carriers": "holes"}, "method": {"name": "Boltzmann equation at a constant relaxation time, on r²SCAN's bands with spin–orbit coupling", "program": "The DFT code and BoltzTraP2 26.3.1", "known_error": "In our only tests with gaps over 1 eV in r²SCAN, on three oxides and TiCoSb, whose gaps reach 2.2 eV, it fell short of all 14 measured coefficients, typically by a third."}, "notes": ["BoltzTraP2 interpolated the bands from 194 k-points that symmetry leaves distinct, and misses further points near the edges by about 1 meV.", "Each mass is that of one parabolic band with as many holes and the same conductivity or Seebeck coefficient.", "The values without an axis are for grains of all orientations side by side. In so low a symmetry the axes are the conductivity's principal ones, which are found anew at each doping and temperature.", "While one sign of carrier conducts, the coefficient depends on how the relaxation time changes with energy, and not on its length. The second set of values has scattering in proportion to the density of states, which in doped crystals missed measurements by more, nearly always falling short, and sometimes had the wrong sign.", "Doping only moves the Fermi level in the static crystal's bands, which is crude at 10²¹ per cm³. Phonon drag and polarons are left out, and whether the crystal can be so doped or so heated isn't calculated.", "The remaining notes are on the crystal's structure and ground state.", "In a wide-gap oxide of Ti, V, Nb, Ta, Mo or W, the gap in r²SCAN is typically 0 to 15% below the measured edge of absorption, by our tests."], "caution": "Some of these results are doubtful; see the notes after them.", "values": {"net_doping_per_cm3": [1e+18, 1e+19, 1e+20, 1e+21], "seebeck_coefficient_microvolt_per_K": {"300 K": [658, 461, 277, 145], "600 K": [803, 605, 408, 224], "900 K": [860, 662, 464, 270]}, "seebeck_coefficient_with_scattering_by_density_of_states_microvolt_per_K": {"300 K": [541, 344, 155, 24], "600 K": [680, 481, 286, 110], "900 K": [760, 562, 364, 176]}, "seebeck_coefficient_by_axis_microvolt_per_K": {"best conducting": {"300 K": [656, 460, 276, 148], "600 K": [806, 608, 412, 227], "900 K": [862, 664, 466, 272]}, "second": {"300 K": [635, 438, 249, 159], "600 K": [814, 615, 418, 228], "900 K": [864, 665, 467, 272]}, "third": {"300 K": [689, 492, 308, 110], "600 K": [776, 578, 382, 203], "900 K": [843, 645, 447, 256]}}, "conductivity_over_relaxation_time_1e18_per_ohm_m_s": {"300 K": [0.011, 0.1, 0.99, 7.6], "600 K": [0.0062, 0.061, 0.61, 5.4], "900 K": [0.0043, 0.043, 0.43, 4.1]}, "conductivity_over_relaxation_time_by_axis_1e18_per_ohm_m_s": {"best conducting": {"300 K": [0.02, 0.2, 1.9, 14], "600 K": [0.012, 0.12, 1.2, 10], "900 K": [0.0084, 0.084, 0.83, 7.9]}, "second": {"300 K": [0.0064, 0.064, 0.59, 4.9], "600 K": [0.0038, 0.038, 0.37, 3.5], "900 K": [0.0027, 0.027, 0.27, 2.6]}, "third": {"300 K": [0.0054, 0.054, 0.53, 3.5], "600 K": [0.0029, 0.029, 0.29, 2.4], "900 K": [0.0019, 0.019, 0.19, 1.7]}}, "fermi_level_below_the_valence_band_top_eV": {"300 K": [-0.13, -0.07, 0.0, 0.08], "600 K": [-0.34, -0.22, -0.1, 0.02], "900 K": [-0.59, -0.41, -0.23, -0.05]}, "conductivity_mass_in_electron_masses": {"300 K": [2.7, 2.7, 2.8, 3.7], "600 K": [4.6, 4.6, 4.7, 5.2], "900 K": [6.5, 6.5, 6.6, 6.9]}, "seebeck_mass_in_electron_masses": {"300 K": [3.6, 3.6, 3.9, 5.8], "600 K": [5.5, 5.5, 5.6, 5.9], "900 K": [5.7, 5.7, 5.7, 5.7]}, "highest_power_factor_over_relaxation_time_1e10_W_per_m_K2_s": {"300 K": 16, "600 K": 27, "900 K": 29}, "doping_at_that_power_factor_per_cm3": {"300 K": 1e+21, "600 K": 1e+21, "900 K": 1e+21}, "seebeck_coefficient_at_that_power_factor_microvolt_per_K": {"300 K": 145, "600 K": 224, "900 K": 270}, "gap_of_these_bands_eV": 4.15}, "structure": {"cell": {"a": 9.891, "b": 6.445, "c": 5.531, "beta": 115.64}, "sites": [["Na", "8f", 0.1651, 0.0828, 0.0637], ["Ti", "4e", 0, 0.4161, 0.25], ["O", "4e", 0, 0.1415, 0.25], ["O", "8f", 0.1364, 0.4483, 0.065]], "relaxed_in": "r²SCAN", "starting_structure": "a calculated one from the Materials Cloud three-dimensional crystals database, as copied in the data set Massive Atomic Diversity"}, "ground_state": {"method": "r²SCAN", "program": "dft", "energy_above_hull_meV_per_atom": 0, "magnetic_order": "none"}, "notes_on_the_results": {"notes": ["The bands have a gap of 4.15 eV, against a gap of 4.15 eV without spin–orbit coupling.", "Within 0.3 eV of their top, the valence bands have maxima at Γ (one valley), at Γ (one valley, 0.07 eV lower), at the zone-boundary point k = (0, 0, 0.5) (one valley, 0.23 eV lower) and at Γ (one valley, 0.24 eV lower). Here k is in the reciprocal axes of the conventional cell. Valleys with a barrier of under 15 meV between them count as one.", "The highest power factor is sought among the dopings of 10¹⁷ to 10²¹ per cm³ that give the coefficient the carriers' own sign, and leave the Fermi level within 0.5 eV of the gap. At 300, 600 and 900 K it is still rising at one of those limits."]}, "run_times": {"this_property": ["r²SCAN+SOC single point with band energies, 2 runs (12 atoms, 60 k-points): 15 s (bands at 76 k-points) and 22 s (bands at 158 k-points) on 16 vCPUs (AMD EPYC).", "BoltzTraP2, band interpolation and Boltzmann transport (12 atoms, 12 bands, 194 irreducible k-points): 6 s on 4 vCPUs (Intel Xeon).", "BoltzTraP2, band interpolation and search for valleys (12 atoms, 12 bands, 194 irreducible k-points): 2 s on 4 vCPUs (Intel Xeon).", "Together these used 10 vCPU-minutes."]}}